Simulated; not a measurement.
{"molecule": "WO2Me", "what": "How methyldioxotungsten ionises, takes up an electron and breaks into ions, in the gas", "formula": "CH3O2W", "ligands": {"Me": "methyl"}, "about": "Each species is calculated as one molecule in vacuum, in its lowest form found. Molecules are chosen to fill series, and some have never been made.", "series": ["The ions of MO2Me, in the gas", "The ions of WO2X, in the gas", "The ions of WOₙMe, in the gas", "The ions of WO2Meₙ, in the gas", "Ions by the loss of O from MO2Me, in the gas", "Ions by the loss of O from WO2X, in the gas", "Ions by the loss of O from WO2Meₙ, in the gas", "Ions by the loss of Me from MO2Me, in the gas", "Ions by the loss of X from WO2X, in the gas", "Ions by the loss of Me from WOₙMe, in the gas"], "method": {"program": "PySCF 2.15.1, with density fitting. Our own code converges most of its orbitals, by direct minimisation, moves the atoms, and does some of its sums in a faster order.", "structures": "Relaxed in ωB97X-D3(BJ) and def2-TZVP (def2-SVP on C and H past 12 atoms), with core potentials beyond Kr, and with diffuse s and p functions for an anion. Differences of its forces gave the harmonic vibrations. Hirshfeld's charges and spins rest on spherical, spin-restricted Hartree–Fock atoms in their ground configurations, with fractional fillings.", "search": "A neutral's shapes, conformers and spins were searched with the learned potential OrbMol-v2, and then with DFT. Each ion was relaxed in its likely spins, first in def2-SVP, from the neutral's structure, from forms that the potential proposed and, with up to 8 atoms, from stretched and bent ones. It's the lowest form that any start reached, even if its bonds changed. Other isomers weren't searched for, and may lie lower.", "energies": "Differences of single points on those structures, with all electrons and scalar relativity (X2C), in x2c-TZVPPall with diffuse s, p and d functions (on H, x2c-TZVPall with a diffuse s). Each electronic state is the lowest found in ωB97X-D3(BJ), and the other methods start from it. Open shells are unrestricted, and so is a singlet where that was found to lower it. The main method is ωB97M-V, whose VV10 term is added after convergence, and B2GP-PLYP is a double hybrid. Each species has the spin that is lowest in ωB97M-V, unless all three other functionals put another lower. PBE0, and r²SCAN more so, tend to spread a hole or an extra electron too widely, which makes such ions too stable. An anion counts only if it holds its electron, in ωB97M-V and at its own structure, since the energy of one that doesn't depends on the basis.", "CCSD(T)": "On BHandHLYP's determinant of the same state, in x2c-QZVPPall with diffuse s to f functions (on H, x2c-TZVPPall with diffuse s and p). The empty orbitals are cut to the natural ones with fillings over about 10⁻⁴, and MP2 adds the rest. The valence is correlated, with the outer core of groups 1 to 12 and the filled d shell of groups 13 and 14. It isn't extrapolated to a complete basis.", "shared_terms": "Every method's value includes the same spin–orbit shift, from two-component X2C with Boettger's screening, in a split-valence basis, with 30% exact and 70% non-collinear Slater exchange, whose spin part is scaled where a transition metal's spin would otherwise change. In tests that scaling itself lowered a state by up to 0.14 eV (2% of an ionisation energy), and which states had it isn't recorded. The shift can also miss much of a degenerate level's lowering, which matters most in small radicals of heavy metals. Adiabatic values and thresholds are for 0 K, with the same unscaled zero-point energies. Vertical ones have none. An affinity is positive where the anion lies below the neutral.", "neutrals_whose_search_was_refined_in_PBE0-D3(BJ)_in_dft": ["WO2Me", "WO2", "CH3"]}, "checks_against_measurements": ["On 24 measured vertical ionisation energies of transition metals' compounds (d⁰ and d¹⁰ halides and oxides, metallocenes and two carbonyls), ωB97M-V is off by a mean of 0.22 eV (2.3%), which passes the limit of 5% that was set beforehand, as do its trends. It had no case like this one, so this counts as unchecked.", "On 23 measured adiabatic ionisation energies of transition metals' compounds (small oxides, carbonyls, Cp compounds and three monofluorides), ωB97M-V is off by a mean of 0.22 eV (2.9%), which passes the limit of 5% that was set beforehand, as do its trends. It had no case like this one, so this counts as unchecked.", "On 36 measured adiabatic electron affinities of transition metals' compounds (mostly oxides and carbonyls, with only two halides), ωB97M-V is off by a mean of 0.20 eV (9.8%), which passes the limit of 12% that was set beforehand, as do its trends. It had no case like this one, so this counts as unchecked.", "On 14 measured vertical detachment energies (two thirds of them of metal halides' closed-shell anions), ωB97M-V is off by a mean of 0.13 eV (2.7%), but that is too few to judge. It gave no value for 1 more. Its mean signed error is -2.0%, and its largest is 0.22 eV. Its differences between related molecules are 17% off, and 5 of the 5 that are clearly not zero have the right sign. The other methods' mean errors are PBE0-D3(BJ) 11.1% on 14, r²SCAN-D4 15.0% on 14, B2GP-PLYP-D3(BJ) 5.4% on 14, CCSD(T) 1.2% on 14.", "On 16 measured thresholds of dissociative ionisation (of halomethanes, three hydrides and three carbonyls), ωB97M-V is off by a mean of 0.25 eV (2.1%), which passes the limit of 3% that was set beforehand, as do its trends. It had no case like this one, so this counts as unchecked.", "Vertical affinities and the other thresholds have no check of their own."], "check_of_the_search": "120 of these molecules, of up to 25 atoms, were drawn at random and calculated again from other starts, with twice the search. Of 63 main-group ones, 59 kept their ionisation energies and adiabatic affinity within 0.05 eV (about 0.5% of an ionisation energy), and in 1 a value changed by over 0.2 eV or only one search found the ion. Of 57 with a transition metal, 54 kept their ionisation energies and adiabatic affinity within 0.05 eV (about 0.5% of an ionisation energy), and in none a value changed by over 0.2 eV or only one search found the ion.", "check_in_a_second_code": "Psi4 1.11 repeated ωB97M-V's single points for 56 small molecules drawn at random, from its own first guess and with no search for the electronic state. Of 99 adiabatic ionisation energies and affinities, 88 agree within 0.02 eV (about 0.2% of an ionisation energy, or 1% of an affinity), and 9 differ by over 0.1 eV. In 8 of those Psi4's total energies are the higher, as they would be if it stopped in a higher state. The median difference is 0.3 meV. ", "doubts": ["Some of these results are doubtful; see the notes after them."], "ionisation": {"vertical_ionisation_energy": {"eV": {"ωB97M-V": 9.21, "PBE0-D3(BJ)": 9.16, "r²SCAN-D4": 9.12, "B2GP-PLYP-D3(BJ)": 8.88, "CCSD(T)": 8.98}, "agreement": "They agree on its sign, and span 0.33 eV (4% of ωB97M-V's).", "of_which_eV": {"spin–orbit": 0.03}}, "adiabatic_ionisation_energy": {"eV": {"ωB97M-V": 8.72, "PBE0-D3(BJ)": 8.61, "r²SCAN-D4": 8.58, "B2GP-PLYP-D3(BJ)": 8.39, "CCSD(T)": 8.51}, "agreement": "They agree on its sign, and span 0.33 eV (4% of ωB97M-V's).", "of_which_eV": {"zero-point": 0.04, "spin–orbit": 0.0}}, "the_ion's_relaxation_from_the_neutral's_structure_in_ωB97M-V_eV": -0.5, "the_orbital_that_is_emptied_in_ωB97M-V": {"percent_on": {"W 5d": 55, "W 6s": 24, "O 2p": 14, "beyond the free atoms' filled and partly filled shells": 6}, "rms_radius_Å": 1.4, "without_that_electron_it_is_a": "singlet"}}, "attachment": {"vertical_electron_affinity": {"eV": {"ωB97M-V": 1.77, "PBE0-D3(BJ)": 1.62, "r²SCAN-D4": 1.53, "B2GP-PLYP-D3(BJ)": 1.63, "CCSD(T)": 1.74}, "agreement": "They agree on its sign, and span 0.24 eV (14% of ωB97M-V's).", "of_which_eV": {"spin–orbit": 0.06}}, "adiabatic_electron_affinity": {"eV": {"ωB97M-V": 1.99, "PBE0-D3(BJ)": 1.79, "r²SCAN-D4": 1.7, "B2GP-PLYP-D3(BJ)": 1.86, "CCSD(T)": 2.0}, "agreement": "They agree on its sign, and span 0.30 eV (15% of ωB97M-V's).", "of_which_eV": {"zero-point": 0.04, "spin–orbit": 0.02}}, "anion's_vertical_detachment_energy": {"eV": {"ωB97M-V": 2.24, "PBE0-D3(BJ)": 2.08, "r²SCAN-D4": 1.99, "B2GP-PLYP-D3(BJ)": 2.12, "CCSD(T)": 2.2}, "agreement": "They agree on its sign, and span 0.25 eV (11% of ωB97M-V's).", "of_which_eV": {"spin–orbit": 0.06}}, "the_ion's_relaxation_from_the_neutral's_structure_in_ωB97M-V_eV": -0.22, "the_extra_electron's_orbital_in_the_relaxed_anion_in_ωB97M-V": {"percent_on": {"W 5d": 61, "W 6s": 32, "O 2p": 4}, "rms_radius_Å": 1.6, "without_that_electron_it_is_a": "doublet"}}, "breaking": {"a_threshold_is": "The least energy that an electron has to bring, for two parts at rest in their lowest forms. An ion can appear later than that, since no barrier or rate of breaking is calculated, and attachment happens only at the molecule's resonances, which aren't calculated either. A negative threshold means that the step gives out energy. To break a bond into neutrals or an ion pair, an electron usually has to excite the molecule first, which can take several eV more than the energy given. Only the breaks that are listed were calculated, and another, such as one within a ligand or the loss of H2 or HX, may need less.", "breaks": [{"parts": [{"species": "W(O)Me", "name": "methyloxotungsten", "spins": {"W(O)Me": "quartet", "W(O)Me⁺": "triplet", "W(O)Me⁻": "triplet"}, "in_ωB97M-V_eV": {"adiabatic ionisation energy": 7.57, "adiabatic electron affinity": 1.4}}, {"species": "O", "name": "oxygen atom", "spins": {"O": "triplet", "O⁺": "quartet", "O⁻": "doublet"}, "in_ωB97M-V_eV": {"adiabatic ionisation energy": 13.79, "adiabatic electron affinity": 1.47}}], "thresholds": [{"bond dissociation energy at 0 K": "WO2Me → W(O)Me + O", "eV": {"ωB97M-V": 7.31, "PBE0-D3(BJ)": 7.27, "r²SCAN-D4": 7.67, "B2GP-PLYP-D3(BJ)": 7.65, "CCSD(T)": 7.46}, "agreement": "They agree on its sign, and span 0.40 eV (5% of ωB97M-V's).", "of_which_eV": {"zero-point": -0.11, "spin–orbit": 0.03}}, {"dissociative ionisation": "e⁻ + WO2Me → W(O)Me⁺ + O + 2 e⁻", "eV": {"ωB97M-V": 14.88, "PBE0-D3(BJ)": 14.79, "r²SCAN-D4": 15.14, "B2GP-PLYP-D3(BJ)": 15.02, "CCSD(T)": 14.94}, "agreement": "They agree on its sign, and span 0.35 eV (2% of ωB97M-V's).", "of_which_eV": {"zero-point": -0.09, "spin–orbit": 0.04}, "dissociation_energy_of_WO2Me⁺_into_these_in_ωB97M-V_eV": 6.17}, {"dissociative ionisation": "e⁻ + WO2Me → W(O)Me + O⁺ + 2 e⁻", "eV": {"ωB97M-V": 21.1, "PBE0-D3(BJ)": 21.1, "r²SCAN-D4": 21.35, "B2GP-PLYP-D3(BJ)": 21.3, "CCSD(T)": 20.96}, "agreement": "They agree on its sign, and span 0.39 eV (2% of ωB97M-V's).", "of_which_eV": {"zero-point": -0.11, "spin–orbit": 0.03}, "dissociation_energy_of_WO2Me⁺_into_these_in_ωB97M-V_eV": 12.38}, {"dissociative attachment": "e⁻ + WO2Me → W(O)Me⁻ + O", "eV": {"ωB97M-V": 5.92, "PBE0-D3(BJ)": 6.09, "r²SCAN-D4": 6.54, "B2GP-PLYP-D3(BJ)": 6.33, "CCSD(T)": 6.03}, "agreement": "They agree on its sign, and span 0.62 eV (10% of ωB97M-V's).", "of_which_eV": {"zero-point": -0.14, "spin–orbit": -0.01}, "dissociation_energy_of_WO2Me⁻_into_these_in_ωB97M-V_eV": 7.91}, {"dissociative attachment": "e⁻ + WO2Me → W(O)Me + O⁻", "eV": {"ωB97M-V": 5.85, "PBE0-D3(BJ)": 5.9, "r²SCAN-D4": 6.18, "B2GP-PLYP-D3(BJ)": 6.28, "CCSD(T)": 6.06}, "agreement": "They agree on its sign, and span 0.43 eV (7% of ωB97M-V's).", "of_which_eV": {"zero-point": -0.11, "spin–orbit": 0.03}, "dissociation_energy_of_WO2Me⁻_into_these_in_ωB97M-V_eV": 7.84}, {"ion pair": "e⁻ + WO2Me → W(O)Me⁺ + O⁻ + e⁻", "eV": {"ωB97M-V": 13.41, "PBE0-D3(BJ)": 13.42, "r²SCAN-D4": 13.65, "B2GP-PLYP-D3(BJ)": 13.65, "CCSD(T)": 13.55}, "agreement": "They agree on its sign, and span 0.24 eV (2% of ωB97M-V's).", "of_which_eV": {"zero-point": -0.09, "spin–orbit": 0.03}}]}, {"parts": [{"species": "WO2", "name": "tungsten dioxide", "spins": {"WO2": "singlet", "WO2⁺": "doublet", "WO2⁻": "doublet"}, "in_ωB97M-V_eV": {"adiabatic ionisation energy": 8.83, "adiabatic electron affinity": 2.18}}, {"species": "CH3", "name": "methyl radical", "spins": {"CH3": "doublet", "CH3⁺": "singlet", "CH3⁻": "singlet"}, "in_ωB97M-V_eV": {"adiabatic ionisation energy": 9.74, "adiabatic electron affinity": 0.05}}], "thresholds": [{"bond dissociation energy at 0 K": "WO2Me → WO2 + CH3", "eV": {"ωB97M-V": 3.42, "PBE0-D3(BJ)": 3.44, "r²SCAN-D4": 3.34, "B2GP-PLYP-D3(BJ)": 3.39, "CCSD(T)": 3.27}, "agreement": "They agree on its sign, and span 0.17 eV (5% of ωB97M-V's).", "of_which_eV": {"zero-point": -0.15, "spin–orbit": 0.02}}, {"dissociative ionisation": "e⁻ + WO2Me → WO2⁺ + CH3 + 2 e⁻", "eV": {"ωB97M-V": 12.25, "PBE0-D3(BJ)": 12.15, "r²SCAN-D4": 12.03, "B2GP-PLYP-D3(BJ)": 11.98, "CCSD(T)": 11.95}, "agreement": "They agree on its sign, and span 0.30 eV (2% of ωB97M-V's).", "of_which_eV": {"zero-point": -0.14, "spin–orbit": 0.04}, "dissociation_energy_of_WO2Me⁺_into_these_in_ωB97M-V_eV": 3.53}, {"dissociative ionisation": "e⁻ + WO2Me → WO2 + CH3⁺ + 2 e⁻", "eV": {"ωB97M-V": 13.15, "PBE0-D3(BJ)": 13.43, "r²SCAN-D4": 13.49, "B2GP-PLYP-D3(BJ)": 13.17, "CCSD(T)": 13.08}, "agreement": "They agree on its sign, and span 0.41 eV (3% of ωB97M-V's).", "of_which_eV": {"zero-point": -0.11, "spin–orbit": 0.02}, "dissociation_energy_of_WO2Me⁺_into_these_in_ωB97M-V_eV": 4.44}, {"dissociative attachment": "e⁻ + WO2Me → WO2⁻ + CH3", "eV": {"ωB97M-V": 1.24, "PBE0-D3(BJ)": 1.34, "r²SCAN-D4": 1.24, "B2GP-PLYP-D3(BJ)": 1.44, "CCSD(T)": 1.2}, "agreement": "They agree on its sign, and span 0.24 eV (19% of ωB97M-V's).", "of_which_eV": {"zero-point": -0.17, "spin–orbit": -0.18}, "dissociation_energy_of_WO2Me⁻_into_these_in_ωB97M-V_eV": 3.23}, {"dissociative attachment": "e⁻ + WO2Me → WO2 + CH3⁻", "eV": {"ωB97M-V": 3.37, "PBE0-D3(BJ)": 3.51, "r²SCAN-D4": 3.47, "B2GP-PLYP-D3(BJ)": 3.44, "CCSD(T)": 3.22}, "agreement": "They agree on its sign, and span 0.29 eV (9% of ωB97M-V's).", "of_which_eV": {"zero-point": -0.18, "spin–orbit": 0.02}, "dissociation_energy_of_WO2Me⁻_into_these_in_ωB97M-V_eV": 5.36}, {"ion pair": "e⁻ + WO2Me → WO2⁻ + CH3⁺ + e⁻", "eV": {"ωB97M-V": 10.97, "PBE0-D3(BJ)": 11.33, "r²SCAN-D4": 11.39, "B2GP-PLYP-D3(BJ)": 11.21, "CCSD(T)": 11.01}, "agreement": "They agree on its sign, and span 0.42 eV (4% of ωB97M-V's).", "of_which_eV": {"zero-point": -0.13, "spin–orbit": -0.18}}]}], "notes": ["In ωB97M-V the lowest dissociative ionisation here is e⁻ + WO2Me → WO2⁺ + CH3 + 2 e⁻, at 12.25 eV. It's the lowest in the other methods too.", "In ωB97M-V the lowest dissociative attachment here is e⁻ + WO2Me → WO2⁻ + CH3, at 1.24 eV. It's the lowest in the other methods too."]}, "structures": [{"species": "WO2Me", "spin": "doublet", "⟨S²⟩_in_ωB97M-V": 0.75, "in_ωB97X-D3(BJ)": {"parts": [{"part": "W", "count": 1, "Hirshfeld_charge_e": 0.76, "Hirshfeld_spin": 0.95}, {"part": "O", "count": 2, "distances_Å": {"W–O": 1.699}, "Hirshfeld_charge_e": -0.34, "Hirshfeld_spin": 0.01}, {"part": "Me", "count": 1, "distances_Å": {"W–C": 2.106}, "Hirshfeld_charge_e": -0.07, "Hirshfeld_spin": 0.02}], "angles_degrees": {"C–W–O": [112, 113], "O–W–O": [112]}, "zero_point_energy_eV": 1.117, "harmonic_wavenumbers_cm⁻¹": "88 176 205 328 465 631 657 1016 1072 1236 1418 1444 2969 3127 3183", "atoms_Å": "W 0.000 0.000 0.000; O -0.556 -0.902 1.328; O -0.433 1.638 0.128; C 2.058 -0.273 -0.353; H 2.547 -0.931 0.366; H 2.074 -0.780 -1.337; H 2.619 0.657 -0.448"}}, {"species": "WO2Me⁺", "spin": "singlet", "spins_relaxed": ["singlet", "triplet"], "starts_relaxed": {"by the learned potential": 26, "by DFT": 8}, "in_ωB97X-D3(BJ)": {"parts": [{"part": "W", "count": 1, "Hirshfeld_charge_e": 1.24}, {"part": "O", "count": 2, "distances_Å": {"W–O": 1.666}, "Hirshfeld_charge_e": -0.18}, {"part": "Me", "count": 1, "distances_Å": {"W–C": 2.064}, "Hirshfeld_charge_e": 0.13}], "angles_degrees": {"C–W–O": [101], "O–W–O": [104]}, "zero_point_energy_eV": 1.152, "harmonic_wavenumbers_cm⁻¹": "137 235 240 390 571 682 738 1078 1140 1258 1382 1422 3026 3120 3171", "atoms_Å": "W 0.000 0.000 0.000; O 0.898 -0.057 1.402; O 0.788 -1.039 -1.037; C -1.630 -1.148 0.536; H -2.167 -0.597 1.319; H -1.355 -2.132 0.917; H -2.245 -1.271 -0.365"}}, {"species": "WO2Me⁻", "spin": "singlet", "spins_relaxed": ["singlet", "triplet"], "electronic_energies_of_other_low_spins_over_this_one_eV": {"triplet": {"ωB97M-V": 0.32, "PBE0-D3(BJ)": 0.23, "r²SCAN-D4": 0.26, "B2GP-PLYP-D3(BJ)": 0.43}}, "starts_relaxed": {"by the learned potential": 44, "by DFT": 14}, "in_ωB97X-D3(BJ)": {"parts": [{"part": "W", "count": 1, "Hirshfeld_charge_e": 0.23}, {"part": "O", "count": 2, "distances_Å": {"W–O": 1.736}, "Hirshfeld_charge_e": -0.48}, {"part": "Me", "count": 1, "distances_Å": {"W–C": 2.147}, "Hirshfeld_charge_e": -0.27}], "angles_degrees": {"C–W–O": [119, 120], "O–W–O": [118]}, "zero_point_energy_eV": 1.072, "harmonic_wavenumbers_cm⁻¹": "98 135 183 288 319 566 575 935 998 1158 1429 1441 2931 3093 3146", "atoms_Å": "W 0.000 0.000 0.000; O -0.578 -1.317 0.971; O -0.946 1.455 -0.040; C 2.066 0.058 -0.581; H 2.726 -0.609 -0.021; H 1.979 -0.338 -1.614; H 2.508 1.056 -0.640"}}], "notes_on_the_results": {"doubts": ["CCSD(T) is unsure, since its triples move it by 0.66 eV for e⁻ + WO2Me → W(O)Me + O⁺ + 2 e⁻ (and over 0.6 eV for 1 more threshold).", "In ωB97M-V, WO2 is a mixture of spins (⟨S²⟩ is 0.44, against 0.00 for a pure singlet), and no energy is corrected for that.", "In the reference determinant of CCSD(T), WO2⁻ is a mixture of spins (⟨S²⟩ is 1.09, against 0.75 for a pure doublet), which makes CCSD(T) and B2GP-PLYP-D3(BJ) less sure."]}, "run_times": ["ωB97X-D3(BJ) relaxations of a neutral species, with its vibrations, and its single points in four functionals and with spin–orbit coupling, and its ions at that structure, its Hartree–Fock orbitals and its dipole in small fields, in PySCF, 5 runs (1 to 7 atoms): 35 to 888 s each on 4 vCPUs (AMD EPYC, Intel Xeon).", "CCSD(T) in a quadruple-zeta basis, in PySCF, 6 runs (7 atoms): 122 to 429 s each on 16 vCPUs (AMD EPYC, Intel Xeon).", "search over the ions' shapes, conformers and spins, with the learned potential OrbMol-v2, 4 runs (3 to 7 atoms): 17 to 37 s each on 4 vCPUs (AMD EPYC).", "ωB97X-D3(BJ) relaxations of a cation, with its vibrations, and its single points in four functionals and with spin–orbit coupling, in PySCF, 5 runs (1 to 7 atoms): 7 to 845 s each on 4 vCPUs (AMD EPYC, Intel Xeon).", "ωB97X-D3(BJ) relaxations of an anion, with its vibrations, and its single points in four functionals and with spin–orbit coupling, in PySCF, 5 runs (1 to 7 atoms): 10 to 1,049 s each on 4 vCPUs (AMD EPYC).", "search over shapes, conformers and spins, with the learned potential OrbMol-v2 (6 atoms): 19 s on 4 vCPUs (AMD EPYC).", "CCSD(T) in a quadruple-zeta basis, in PySCF, 9 runs (3 to 6 atoms): 171 to 585 s each on 8 vCPUs (AMD EPYC, Intel Xeon).", "CCSD(T) in a quadruple-zeta basis, in PySCF, 6 runs (1 to 4 atoms): 5 to 14 s each on 4 vCPUs (AMD EPYC)."]}